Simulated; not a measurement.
{"material": "amorphous Hf₀.₅Si₀.₅O₁.₂₂N₀.₅₂ on GaN", "family": "amorphous insulators on GaN and silicon carbide", "design": {"channel": "GaN", "host": "Hf", "guest": "Si", "share": 0.5, "nitrogen": 0.3}, "what": "one periodic stack of amorphous Hf₀.₅Si₀.₅O₁.₂₂N₀.₅₂ and GaN(0001), with two interfaces", "formula": "Ga120Hf21H18N144O57Si21", "method": "Quenched from the melt with the learned potential PET-MAD, and partly relaxed in r²SCAN with the channel's inner planes held. The barriers use this stack's line-up, HSE06 edges for the channel, and dielectric-dependent PBE0 edges for the vibrating glass. The channel is two mirrored halves, whose backs are capped with hydrogen and face each other across a gap.", "check_against_measurements": {"summary": "Barriers for holes were compared with 18 photoemission values from three groups, mostly of simple oxides on GaN. A change of insulator within one group's values was 0.63 eV off, against 1.03 eV for predicting no change, but among the metal oxides alone it was hardly better than predicting no change. Barriers for electrons failed the same check (1.6 eV off, no better than no change), and oxynitrides, the interface's own dipole and the other properties are unchecked.", "properties": {"barrier for holes": {"bar": "missed, with an error in a change of 0.63 eV, where 0.5 was allowed and predicting no change gives 1.03", "least_change_taken_as_resolved": "0.65 eV"}}, "failed": {"barrier for electrons": "an error in a change of 1.63 eV, against a bar of 0.50 and 1.60 for predicting no change"}}, "known_limit": "Against 12 measured cases on GaN and SiC, ten of this method's conduction edges were within about 0.8 eV, as often high as low. MgO's was about 3 eV too low, and that of an oxide of Al and Ti 1.5 eV too high. So a change in the barrier for electrons between insulators was no better than predicting none.", "caveats": ["By our own rule, a cell is partly crystallised if its cations' strongest Bragg peak is over half a perfect crystal's. Glassy ones have 0.15 to 0.4 of it, and some lie between.", "The hybrid's gaps of these glasses can miss those of real films by about 2 eV either way. Silica's is 9.9 eV against a measured 8.9 (Afanas'ev and Stesmans, 2000), and MgO's barriers on GaN are 2.3 eV for holes and 0.1 for electrons, against a measured 1.2 and 2.8 (Supardan and colleagues, 2019)."], "against_photoemission": "This very pair wasn't compared. In the check's HfO₂ on GaN, the barrier for holes is 0.31 eV above the median of 2 series of measurements (whose values span 1.3 eV). In the check's SiO₂ on GaN, the barrier for holes is within 0.1 eV of the median of 2 series of measurements (whose values span 1.2 eV). Nitrogen moves the valence edge, and this design may miss by another amount.", "quench_ps": 13.8, "partly_crystallised": false, "strongest_bragg_peak_of_the_cations": 0.226, "barriers_ev": {"electrons": 2.362, "holes": -0.026}, "r2scan_gap_at_one_k_point_ev": 1.452, "largest_force_left_ev_angstrom": 0.08, "structure_from_learned_potential": {"lattice_angstrom": [[9.567, 5.524, 0.0], [-9.567, 5.524, 0.0], [0.0, 0.0, 45.118]], "sites_fractional": [["Ga", 0.0005, 0.4995, 0.6178], ["Ga", 0.152, 0.8206, 0.6225], ["Ga", 0.9944, 0.9981, 0.624], ["Ga", 0.163, 0.3296, 0.6164], ["Ga", 0.3308, 0.6694, 0.6224], ["Ga", 0.3526, 0.1725, 0.6238], ["Ga", 0.4985, 0.5036, 0.6251], ["Ga", 0.6667, 0.8379, 0.6244], ["Ga", 0.4906, 0.9907, 0.6161], ["Ga", 0.67, 0.3287, 0.6204], ["Ga", 0.8284, 0.6613, 0.6219], ["Ga", 0.8138, 0.1681, 0.6223], ["N", 0.167, 0.6655, 0.6062], ["N", 0.3208, 0.9924, 0.6089], ["N", 0.173, 0.165, 0.6113], ["N", 0.3285, 0.4995, 0.6084], ["N", 0.498, 0.8276, 0.6064], ["N", 0.5063, 0.3437, 0.6076], ["N", 0.665, 0.6698, 0.6094], ["N", 0.8308, 0.0074, 0.609], ["N", 0.6512, 0.1575, 0.6032], ["N", 0.8322, 0.4972, 0.6059], ["N", 0.9935, 0.8314, 0.6081], ["N", 0.9935, 0.3261, 0.6078], ["Ga", 0.1679, 0.6674, 0.5635], ["Ga", 0.3307, 0.999, 0.5644], ["Ga", 0.1675, 0.1644, 0.5648], ["Ga", 0.3348, 0.5017, 0.5643], ["Ga", 0.5006, 0.832, 0.5636], ["Ga", 0.5012, 0.3356, 0.5646], ["Ga", 0.6664, 0.6673, 0.5654], ["Ga", 0.8322, 0.0006, 0.5653], ["Ga", 0.6657, 0.1663, 0.5619], ["Ga", 0.8322, 0.4999, 0.5634], ["Ga", 0.9989, 0.8326, 0.5647], ["Ga", 0.9979, 0.3317, 0.5634], ["N", 0.0, 0.5, 0.5501], ["N", 0.1667, 0.8333, 0.5501], ["N", 0.0, 0.0, 0.5501], ["N", 0.1667, 0.3333, 0.5501], ["N", 0.3333, 0.6667, 0.5501], ["N", 0.3333, 0.1667, 0.5501], ["N", 0.5, 0.5, 0.5501], ["N", 0.6667, 0.8333, 0.5501], ["N", 0.5, 0.0, 0.5501], ["N", 0.6667, 0.3333, 0.5501], ["N", 0.8333, 0.6667, 0.5501], ["N", 0.8333, 0.1667, 0.5501], ["Ga", 0.0, 0.5, 0.5067], ["Ga", 0.1667, 0.8333, 0.5067], ["Ga", 0.0, 0.0, 0.5067], ["Ga", 0.1667, 0.3333, 0.5067], ["Ga", 0.3333, 0.6667, 0.5067], ["Ga", 0.3333, 0.1667, 0.5067], ["Ga", 0.5, 0.5, 0.5067], ["Ga", 0.6667, 0.8333, 0.5067], ["Ga", 0.5, 0.0, 0.5067], ["Ga", 0.6667, 0.3333, 0.5067], ["Ga", 0.8333, 0.6667, 0.5067], ["Ga", 0.8333, 0.1667, 0.5067], ["N", 0.1667, 0.6667, 0.4926], ["N", 0.3333, 1.0, 0.4926], ["N", 0.1667, 0.1667, 0.4926], ["N", 0.3333, 0.5, 0.4926], ["N", 0.5, 0.8333, 0.4926], ["N", 0.5, 0.3333, 0.4926], ["N", 0.6667, 0.6667, 0.4926], ["N", 0.8333, 1.0, 0.4926], ["N", 0.6667, 0.1667, 0.4926], ["N", 0.8333, 0.5, 0.4926], ["N", 0.0, 0.8333, 0.4926], ["N", 1.0, 0.3333, 0.4926], ["Ga", 0.1667, 0.6667, 0.4492], ["Ga", 0.3333, 1.0, 0.4492], ["Ga", 0.1667, 0.1667, 0.4492], ["Ga", 0.3333, 0.5, 0.4492], ["Ga", 0.5, 0.8333, 0.4492], ["Ga", 0.5, 0.3333, 0.4492], ["Ga", 0.6667, 0.6667, 0.4492], ["Ga", 0.8333, 1.0, 0.4492], ["Ga", 0.6667, 0.1667, 0.4492], ["Ga", 0.8333, 0.5, 0.4492], ["Ga", 0.0, 0.8333, 0.4492], ["Ga", 1.0, 0.3333, 0.4492], ["N", 0.0, 0.5, 0.435], ["N", 0.1667, 0.8333, 0.435], ["N", 0.0, 0.0, 0.435], ["N", 0.1667, 0.3333, 0.435], ["N", 0.3333, 0.6667, 0.435], ["N", 0.3333, 0.1667, 0.435], ["N", 0.5, 0.5, 0.435], ["N", 0.6667, 0.8333, 0.435], ["N", 0.5, 0.0, 0.435], ["N", 0.6667, 0.3333, 0.435], ["N", 0.8333, 0.6667, 0.435], ["N", 0.8333, 0.1667, 0.435], ["Ga", 0.0, 0.5, 0.3916], ["Ga", 0.1667, 0.8333, 0.3916], ["Ga", 0.0, 0.0, 0.3916], ["Ga", 0.1667, 0.3333, 0.3916], ["Ga", 0.3333, 0.6667, 0.3916], ["Ga", 0.3333, 0.1667, 0.3916], ["Ga", 0.5, 0.5, 0.3916], ["Ga", 0.6667, 0.8333, 0.3916], ["Ga", 0.5, 0.0, 0.3916], ["Ga", 0.6667, 0.3333, 0.3916], ["Ga", 0.8333, 0.6667, 0.3916], ["Ga", 0.8333, 0.1667, 0.3916], ["N", 0.1667, 0.6667, 0.3774], ["N", 0.3333, 1.0, 0.3774], ["N", 0.1667, 0.1667, 0.3774], ["N", 0.3333, 0.5, 0.3774], ["N", 0.5, 0.8333, 0.3774], ["N", 0.5, 0.3333, 0.3774], ["N", 0.6667, 0.6667, 0.3774], ["N", 0.8333, 1.0, 0.3774], ["N", 0.6667, 0.1667, 0.3774], ["N", 0.8333, 0.5, 0.3774], ["N", 0.0, 0.8333, 0.3774], ["N", 1.0, 0.3333, 0.3774], ["H", 0.3333, 1.0, 0.3548], ["H", 0.1667, 0.1667, 0.3548], ["H", 0.3333, 0.5, 0.3548], ["H", 0.5, 0.8333, 0.3548], ["H", 0.6667, 0.6667, 0.3548], ["H", 0.6667, 0.1667, 0.3548], ["H", 0.8333, 0.5, 0.3548], ["H", 0.0, 0.8333, 0.3548], ["H", 1.0, 0.3333, 0.3548], ["Ga", 0.9948, 0.4962, 0.9962], ["Ga", 0.1669, 0.8286, 0.9951], ["Ga", 0.9987, 0.9974, 0.9994], ["Ga", 0.1686, 0.3345, 0.0007], ["Ga", 0.3332, 0.667, 0.9965], ["Ga", 0.3342, 0.1637, 0.0005], ["Ga", 0.4987, 0.4984, 0.0042], ["Ga", 0.6636, 0.8323, 0.0041], ["Ga", 0.5023, 0.999, 0.999], ["Ga", 0.6621, 0.3296, 0.0028], ["Ga", 0.8302, 0.6652, 0.0025], ["Ga", 0.832, 0.1668, 0.004], ["N", 0.1638, 0.6606, 0.0118], ["N", 0.3312, 0.995, 0.0128], ["N", 0.1658, 0.1665, 0.0144], ["N", 0.3314, 0.5016, 0.0139], ["N", 0.4948, 0.8277, 0.0148], ["N", 0.4967, 0.331, 0.0154], ["N", 0.6668, 0.6666, 0.0163], ["N", 0.8336, 0.999, 0.0148], ["N", 0.6635, 0.1632, 0.0165], ["N", 0.832, 0.4995, 0.0145], ["N", 0.0012, 0.8313, 0.0129], ["N", 0.0025, 0.3356, 0.0135], ["Ga", 0.1663, 0.6659, 0.0558], ["Ga", 0.3326, 0.9984, 0.0565], ["Ga", 0.1667, 0.1669, 0.0575], ["Ga", 0.3323, 0.5013, 0.0576], ["Ga", 0.4978, 0.8322, 0.0577], ["Ga", 0.4993, 0.3322, 0.0584], ["Ga", 0.6674, 0.6669, 0.0591], ["Ga", 0.8344, 0.0001, 0.0583], ["Ga", 0.6652, 0.1654, 0.0587], ["Ga", 0.8342, 0.5, 0.0577], ["Ga", 0.0018, 0.8337, 0.0569], ["Ga", 0.0013, 0.3353, 0.0574], ["N", 0.0, 0.5, 0.0717], ["N", 0.1667, 0.8333, 0.0717], ["N", 0.0, 0.0, 0.0717], ["N", 0.1667, 0.3333, 0.0717], ["N", 0.3333, 0.6667, 0.0717], ["N", 0.3333, 0.1667, 0.0717], ["N", 0.5, 0.5, 0.0717], ["N", 0.6667, 0.8333, 0.0717], ["N", 0.5, 0.0, 0.0717], ["N", 0.6667, 0.3333, 0.0717], ["N", 0.8333, 0.6667, 0.0717], ["N", 0.8333, 0.1667, 0.0717], ["Ga", 0.0, 0.5, 0.1151], ["Ga", 0.1667, 0.8333, 0.1151], ["Ga", 0.0, 0.0, 0.1151], ["Ga", 0.1667, 0.3333, 0.1151], ["Ga", 0.3333, 0.6667, 0.1151], ["Ga", 0.3333, 0.1667, 0.1151], ["Ga", 0.5, 0.5, 0.1151], ["Ga", 0.6667, 0.8333, 0.1151], ["Ga", 0.5, 0.0, 0.1151], ["Ga", 0.6667, 0.3333, 0.1151], ["Ga", 0.8333, 0.6667, 0.1151], ["Ga", 0.8333, 0.1667, 0.1151], ["N", 0.1667, 0.6667, 0.1293], ["N", 0.3333, 1.0, 0.1293], ["N", 0.1667, 0.1667, 0.1293], ["N", 0.3333, 0.5, 0.1293], ["N", 0.5, 0.8333, 0.1293], ["N", 0.5, 0.3333, 0.1293], ["N", 0.6667, 0.6667, 0.1293], ["N", 0.8333, 1.0, 0.1293], ["N", 0.6667, 0.1667, 0.1293], ["N", 0.8333, 0.5, 0.1293], ["N", 0.0, 0.8333, 0.1293], ["N", 1.0, 0.3333, 0.1293], ["Ga", 0.1667, 0.6667, 0.1727], ["Ga", 0.3333, 1.0, 0.1727], ["Ga", 0.1667, 0.1667, 0.1727], ["Ga", 0.3333, 0.5, 0.1727], ["Ga", 0.5, 0.8333, 0.1727], ["Ga", 0.5, 0.3333, 0.1727], ["Ga", 0.6667, 0.6667, 0.1727], ["Ga", 0.8333, 1.0, 0.1727], ["Ga", 0.6667, 0.1667, 0.1727], ["Ga", 0.8333, 0.5, 0.1727], ["Ga", 0.0, 0.8333, 0.1727], ["Ga", 1.0, 0.3333, 0.1727], ["N", 0.0, 0.5, 0.1869], ["N", 0.1667, 0.8333, 0.1869], ["N", 0.0, 0.0, 0.1869], ["N", 0.1667, 0.3333, 0.1869], ["N", 0.3333, 0.6667, 0.1869], ["N", 0.3333, 0.1667, 0.1869], ["N", 0.5, 0.5, 0.1869], ["N", 0.6667, 0.8333, 0.1869], ["N", 0.5, 0.0, 0.1869], ["N", 0.6667, 0.3333, 0.1869], ["N", 0.8333, 0.6667, 0.1869], ["N", 0.8333, 0.1667, 0.1869], ["Ga", 0.0, 0.5, 0.2303], ["Ga", 0.1667, 0.8333, 0.2303], ["Ga", 0.0, 0.0, 0.2303], ["Ga", 0.1667, 0.3333, 0.2303], ["Ga", 0.3333, 0.6667, 0.2303], ["Ga", 0.3333, 0.1667, 0.2303], ["Ga", 0.5, 0.5, 0.2303], ["Ga", 0.6667, 0.8333, 0.2303], ["Ga", 0.5, 0.0, 0.2303], ["Ga", 0.6667, 0.3333, 0.2303], ["Ga", 0.8333, 0.6667, 0.2303], ["Ga", 0.8333, 0.1667, 0.2303], ["N", 0.1667, 0.6667, 0.2444], ["N", 0.3333, 1.0, 0.2444], ["N", 0.1667, 0.1667, 0.2444], ["N", 0.3333, 0.5, 0.2444], ["N", 0.5, 0.8333, 0.2444], ["N", 0.5, 0.3333, 0.2444], ["N", 0.6667, 0.6667, 0.2444], ["N", 0.8333, 1.0, 0.2444], ["N", 0.6667, 0.1667, 0.2444], ["N", 0.8333, 0.5, 0.2444], ["N", 0.0, 0.8333, 0.2444], ["N", 1.0, 0.3333, 0.2444], ["H", 0.3333, 1.0, 0.2671], ["H", 0.1667, 0.1667, 0.2671], ["H", 0.3333, 0.5, 0.2671], ["H", 0.5, 0.8333, 0.2671], ["H", 0.6667, 0.6667, 0.2671], ["H", 0.6667, 0.1667, 0.2671], ["H", 0.8333, 0.5, 0.2671], ["H", 0.0, 0.8333, 0.2671], ["H", 1.0, 0.3333, 0.2671], ["N", 0.7626, 0.2173, 0.7641], ["Si", 0.5861, 0.515, 0.8036], ["Hf", 0.5975, 0.7768, 0.8787], ["Hf", 0.6289, 0.1207, 0.7976], ["O", 0.8486, 0.9692, 0.913], ["O", 0.105, 0.7424, 0.6611], ["O", 0.5701, 0.245, 0.8154], ["O", 0.7892, 0.1827, 0.8637], ["Si", 0.8838, 0.6948, 0.7934], ["Hf", 0.9632, 0.6514, 0.9356], ["O", 0.4959, 0.9877, 0.6596], ["O", 0.0253, 0.6232, 0.895], ["O", 0.7468, 0.7135, 0.8705], ["O", 0.1739, 0.1923, 0.7007], ["O", 0.3158, 0.7386, 0.7928], ["Si", 0.181, 0.2354, 0.8331], ["N", 0.9349, 0.4665, 0.9549], ["O", 0.8585, 0.4533, 0.6998], ["Si", 0.4932, 0.2932, 0.8393], ["O", 0.0963, 0.2939, 0.7407], ["Hf", 0.353, 0.8598, 0.9313], ["N", 0.5832, 0.6454, 0.9147], ["Hf", 0.2697, 0.8422, 0.8291], ["O", 0.506, 0.7419, 0.8384], ["O", 0.4129, 0.0591, 0.9091], ["O", 0.207, 0.4286, 0.686], ["Si", 0.0942, 0.2863, 0.7036], ["O", 0.9655, 0.9718, 0.6631], ["O", 0.3297, 0.5837, 0.8902], ["O", 0.0061, 0.7099, 0.708], ["O", 0.8874, 0.4524, 0.8433], ["O", 0.2492, 0.9936, 0.6943], ["O", 0.9432, 0.7517, 0.7609], ["Si", 0.9471, 0.6012, 0.6779], ["O", 0.5908, 0.9173, 0.7775], ["Si", 0.8638, 0.1069, 0.8451], ["N", 0.4748, 0.5186, 0.6658], ["Si", 0.3106, 0.9972, 0.764], ["Hf", 0.3027, 0.331, 0.7601], ["O", 0.207, 0.3356, 0.9567], ["Hf", 0.9328, 0.8799, 0.8532], ["O", 0.266, 0.8238, 0.8884], ["Si", 0.5741, 0.1576, 0.6712], ["N", 0.6557, 0.8667, 0.666], ["O", 0.0122, 0.9451, 0.7217], ["O", 0.6803, 0.8243, 0.9618], ["Hf", 0.3532, 0.7121, 0.7476], ["N", 0.8528, 0.8127, 0.8114], ["Hf", 0.9471, 0.2444, 0.7763], ["N", 0.3538, 0.7018, 0.665], ["N", 0.2382, 0.4107, 0.841], ["O", 0.3425, 0.6609, 0.9536], ["Hf", 0.6237, 0.5026, 0.8853], ["O", 0.4585, 0.3936, 0.731], ["O", 0.5607, 0.6458, 0.7948], ["Hf", 0.6935, 0.9979, 0.9374], ["Hf", 0.58, 0.5473, 0.7049], ["Hf", 0.5693, 0.0892, 0.879], ["N", 0.52, 0.9707, 0.9591], ["Hf", 0.3432, 0.5857, 0.812], ["O", 0.9934, 0.4878, 0.659], ["Si", 0.6579, 0.6744, 0.9485], ["O", 0.0587, 0.4024, 0.8861], ["O", 0.474, 0.9876, 0.8414], ["N", 0.5693, 0.4737, 0.8403], ["O", 0.7825, 0.0102, 0.7285], ["N", 0.0106, 0.8476, 0.9058], ["Hf", 0.6338, 0.0532, 0.7356], ["Hf", 0.6841, 0.8541, 0.8082], ["Si", 0.5045, 0.8519, 0.6774], ["N", 0.5628, 0.9171, 0.9018], ["O", 0.6039, 0.1687, 0.7056], ["Si", 0.0194, 0.5322, 0.821], ["O", 0.4737, 0.2089, 0.6572], ["Si", 0.9936, 0.9764, 0.9223], ["O", 0.8204, 0.6093, 0.6612], ["O", 0.4799, 0.0708, 0.7641], ["N", 0.1809, 0.6119, 0.8406], ["Si", 0.1969, 0.4991, 0.8662], ["O", 0.3228, 0.1779, 0.9598], ["N", 0.7654, 0.7287, 0.7136], ["O", 0.1991, 0.6296, 0.7213], ["O", 0.8011, 0.6707, 0.9585], ["O", 0.1553, 0.2301, 0.7962], ["N", 0.0991, 0.8447, 0.85], ["Si", 0.3607, 0.5626, 0.6818], ["O", 0.5198, 0.5404, 0.964], ["Si", 0.7886, 0.3064, 0.9491], ["N", 0.8159, 0.0977, 0.809], ["Si", 0.1057, 0.7907, 0.8844], ["O", 0.7764, 0.4945, 0.9066], ["Hf", 0.236, 0.8032, 0.699], ["O", 0.7552, 0.935, 0.8529], ["N", 0.4608, 0.8713, 0.7127], ["Si", 0.1834, 0.1769, 0.9496], ["O", 0.2583, 0.9617, 0.7976], ["O", 0.8194, 0.1811, 0.9629], ["N", 0.9395, 0.2339, 0.6879], ["O", 0.2575, 0.1027, 0.7475], ["O", 0.0216, 0.4222, 0.7974], ["Hf", 0.8777, 0.3985, 0.8846], ["Hf", 0.8228, 0.9259, 0.6938], ["O", 0.3147, 0.5208, 0.7687], ["Si", 0.8796, 0.3412, 0.6794], ["N", 0.0206, 0.1124, 0.8497], ["Hf", 0.3487, 0.1865, 0.8916], ["N", 0.5553, 0.2744, 0.8741], ["O", 0.6535, 0.3032, 0.963], ["O", 0.4458, 0.3788, 0.7909], ["O", 0.2529, 0.8564, 0.7445], ["N", 0.1603, 0.7917, 0.9536], ["O", 0.7499, 0.2316, 0.9157], ["N", 0.0295, 0.032, 0.9588], ["N", 0.7405, 0.252, 0.6546], ["O", 0.7346, 0.5486, 0.7896], ["Hf", 0.3685, 0.5185, 0.9294], ["O", 0.4439, 0.6197, 0.7142], ["Si", 0.9224, 0.7721, 0.727], ["Si", 0.176, 0.0579, 0.7138], ["O", 0.0019, 0.6553, 0.8053], ["O", 0.4173, 0.3795, 0.9067], ["O", 0.1517, 0.1347, 0.9133], ["N", 0.3132, 0.2035, 0.8467]]}, "structure_after_r2scan": {"lattice_angstrom": [[9.567, 5.524, 0.0], [-9.567, 5.524, 0.0], [0.0, 0.0, 45.118]], "sites_fractional": [["Ga", 0.0026, 0.5008, 0.6182], ["Ga", 0.1551, 0.8222, 0.623], ["Ga", 0.9973, 0.999, 0.6239], ["Ga", 0.1658, 0.3313, 0.6175], ["Ga", 0.3342, 0.671, 0.6229], ["Ga", 0.3561, 0.1739, 0.6236], ["Ga", 0.5015, 0.5051, 0.6253], ["Ga", 0.6703, 0.8389, 0.6246], ["Ga", 0.4942, 0.9917, 0.6166], ["Ga", 0.6694, 0.3274, 0.6213], ["Ga", 0.8312, 0.6622, 0.6219], ["Ga", 0.8182, 0.1703, 0.6227], ["N", 0.1695, 0.6667, 0.6064], ["N", 0.3243, 0.9934, 0.609], ["N", 0.1758, 0.1667, 0.6111], ["N", 0.331, 0.5009, 0.6086], ["N", 0.501, 0.8289, 0.6065], ["N", 0.5075, 0.3451, 0.6072], ["N", 0.6682, 0.6711, 0.6091], ["N", 0.8339, 0.0086, 0.6089], ["N", 0.6538, 0.1584, 0.6034], ["N", 0.8332, 0.4967, 0.6062], ["N", 0.9966, 0.8321, 0.608], ["N", 0.9968, 0.3282, 0.6077], ["Ga", 0.1682, 0.6676, 0.5639], ["Ga", 0.331, 0.999, 0.5647], ["Ga", 0.1678, 0.165, 0.5651], ["Ga", 0.3349, 0.5017, 0.5647], ["Ga", 0.501, 0.8321, 0.5639], ["Ga", 0.5016, 0.3359, 0.5647], ["Ga", 0.6668, 0.6675, 0.5656], ["Ga", 0.8325, 0.0009, 0.5655], ["Ga", 0.6658, 0.1664, 0.5622], ["Ga", 0.8321, 0.4996, 0.5638], ["Ga", 0.9993, 0.8327, 0.5649], ["Ga", 0.9983, 0.3319, 0.5638], ["N", 0.0, 0.5, 0.5501], ["N", 0.1667, 0.8333, 0.5501], ["N", 0.0, 0.0, 0.5501], ["N", 0.1667, 0.3333, 0.5501], ["N", 0.3333, 0.6667, 0.5501], ["N", 0.3333, 0.1667, 0.5501], ["N", 0.5, 0.5, 0.5501], ["N", 0.6667, 0.8333, 0.5501], ["N", 0.5, 0.0, 0.5501], ["N", 0.6667, 0.3333, 0.5501], ["N", 0.8333, 0.6667, 0.5501], ["N", 0.8333, 0.1667, 0.5501], ["Ga", 0.0, 0.5, 0.5067], ["Ga", 0.1667, 0.8333, 0.5067], ["Ga", 0.0, 0.0, 0.5067], ["Ga", 0.1667, 0.3333, 0.5067], ["Ga", 0.3333, 0.6667, 0.5067], ["Ga", 0.3333, 0.1667, 0.5067], ["Ga", 0.5, 0.5, 0.5067], ["Ga", 0.6667, 0.8333, 0.5067], ["Ga", 0.5, 0.0, 0.5067], ["Ga", 0.6667, 0.3333, 0.5067], ["Ga", 0.8333, 0.6667, 0.5067], ["Ga", 0.8333, 0.1667, 0.5067], ["N", 0.1667, 0.6667, 0.4926], ["N", 0.3333, 1.0, 0.4926], ["N", 0.1667, 0.1667, 0.4926], ["N", 0.3333, 0.5, 0.4926], ["N", 0.5, 0.8333, 0.4926], ["N", 0.5, 0.3333, 0.4926], ["N", 0.6667, 0.6667, 0.4926], ["N", 0.8333, 1.0, 0.4926], ["N", 0.6667, 0.1667, 0.4926], ["N", 0.8333, 0.5, 0.4926], ["N", 0.0, 0.8333, 0.4926], ["N", 1.0, 0.3333, 0.4926], ["Ga", 0.1667, 0.6667, 0.4492], ["Ga", 0.3333, 1.0, 0.4492], ["Ga", 0.1667, 0.1667, 0.4492], ["Ga", 0.3333, 0.5, 0.4492], ["Ga", 0.5, 0.8333, 0.4492], ["Ga", 0.5, 0.3333, 0.4492], ["Ga", 0.6667, 0.6667, 0.4492], ["Ga", 0.8333, 1.0, 0.4492], ["Ga", 0.6667, 0.1667, 0.4492], ["Ga", 0.8333, 0.5, 0.4492], ["Ga", 0.0, 0.8333, 0.4492], ["Ga", 1.0, 0.3333, 0.4492], ["N", 0.0, 0.5, 0.435], ["N", 0.1667, 0.8333, 0.435], ["N", 0.0, 0.0, 0.435], ["N", 0.1667, 0.3333, 0.435], ["N", 0.3333, 0.6667, 0.435], ["N", 0.3333, 0.1667, 0.435], ["N", 0.5, 0.5, 0.435], ["N", 0.6667, 0.8333, 0.435], ["N", 0.5, 0.0, 0.435], ["N", 0.6667, 0.3333, 0.435], ["N", 0.8333, 0.6667, 0.435], ["N", 0.8333, 0.1667, 0.435], ["Ga", 0.0, 0.5, 0.3916], ["Ga", 0.1667, 0.8333, 0.3916], ["Ga", 0.0, 0.0, 0.3916], ["Ga", 0.1667, 0.3333, 0.3916], ["Ga", 0.3333, 0.6667, 0.3916], ["Ga", 0.3333, 0.1667, 0.3916], ["Ga", 0.5, 0.5, 0.3916], ["Ga", 0.6667, 0.8333, 0.3916], ["Ga", 0.5, 0.0, 0.3916], ["Ga", 0.6667, 0.3333, 0.3916], ["Ga", 0.8333, 0.6667, 0.3916], ["Ga", 0.8333, 0.1667, 0.3916], ["N", 0.1667, 0.6667, 0.3774], ["N", 0.3333, 1.0, 0.3774], ["N", 0.1667, 0.1667, 0.3774], ["N", 0.3333, 0.5, 0.3774], ["N", 0.5, 0.8333, 0.3774], ["N", 0.5, 0.3333, 0.3774], ["N", 0.6667, 0.6667, 0.3774], ["N", 0.8333, 1.0, 0.3774], ["N", 0.6667, 0.1667, 0.3774], ["N", 0.8333, 0.5, 0.3774], ["N", 0.0, 0.8333, 0.3774], ["N", 1.0, 0.3333, 0.3774], ["H", 0.3333, 1.0, 0.3548], ["H", 0.1667, 0.1667, 0.3548], ["H", 0.3333, 0.5, 0.3548], ["H", 0.5, 0.8333, 0.3548], ["H", 0.6667, 0.6667, 0.3548], ["H", 0.6667, 0.1667, 0.3548], ["H", 0.8333, 0.5, 0.3548], ["H", 0.0, 0.8333, 0.3548], ["H", 1.0, 0.3333, 0.3548], ["Ga", 0.9982, 0.4996, 0.9963], ["Ga", 0.1716, 0.8318, 0.995], ["Ga", 0.002, 0.0004, 0.9993], ["Ga", 0.1718, 0.3373, 0.0005], ["Ga", 0.3359, 0.6693, 0.9964], ["Ga", 0.3372, 0.1667, 0.0004], ["Ga", 0.5014, 0.5015, 0.0039], ["Ga", 0.6663, 0.8352, 0.004], ["Ga", 0.5058, 0.0013, 0.9986], ["Ga", 0.6649, 0.3323, 0.0024], ["Ga", 0.833, 0.6677, 0.0024], ["Ga", 0.8349, 0.1701, 0.0038], ["N", 0.1669, 0.6633, 0.012], ["N", 0.335, 0.9986, 0.0128], ["N", 0.1689, 0.1692, 0.0145], ["N", 0.3343, 0.5039, 0.014], ["N", 0.4975, 0.8298, 0.0148], ["N", 0.4997, 0.3341, 0.0152], ["N", 0.6697, 0.6694, 0.0163], ["N", 0.8364, 0.0022, 0.0148], ["N", 0.6667, 0.1664, 0.0164], ["N", 0.8344, 0.502, 0.0145], ["N", 0.0041, 0.8338, 0.0129], ["N", 0.0057, 0.3383, 0.0136], ["Ga", 0.1667, 0.6662, 0.0557], ["Ga", 0.3331, 0.9987, 0.0564], ["Ga", 0.1671, 0.1672, 0.0574], ["Ga", 0.3325, 0.5015, 0.0574], ["Ga", 0.498, 0.8324, 0.0575], ["Ga", 0.4996, 0.3325, 0.0582], ["Ga", 0.6677, 0.6672, 0.059], ["Ga", 0.8346, 0.0005, 0.0581], ["Ga", 0.6654, 0.1656, 0.0585], ["Ga", 0.8344, 0.5003, 0.0576], ["Ga", 0.0021, 0.8339, 0.0567], ["Ga", 0.0018, 0.3357, 0.0573], ["N", 0.0, 0.5, 0.0717], ["N", 0.1667, 0.8333, 0.0717], ["N", 0.0, 0.0, 0.0717], ["N", 0.1667, 0.3333, 0.0717], ["N", 0.3333, 0.6667, 0.0717], ["N", 0.3333, 0.1667, 0.0717], ["N", 0.5, 0.5, 0.0717], ["N", 0.6667, 0.8333, 0.0717], ["N", 0.5, 0.0, 0.0717], ["N", 0.6667, 0.3333, 0.0717], ["N", 0.8333, 0.6667, 0.0717], ["N", 0.8333, 0.1667, 0.0717], ["Ga", 0.0, 0.5, 0.1151], ["Ga", 0.1667, 0.8333, 0.1151], ["Ga", 0.0, 0.0, 0.1151], ["Ga", 0.1667, 0.3333, 0.1151], ["Ga", 0.3333, 0.6667, 0.1151], ["Ga", 0.3333, 0.1667, 0.1151], ["Ga", 0.5, 0.5, 0.1151], ["Ga", 0.6667, 0.8333, 0.1151], ["Ga", 0.5, 0.0, 0.1151], ["Ga", 0.6667, 0.3333, 0.1151], ["Ga", 0.8333, 0.6667, 0.1151], ["Ga", 0.8333, 0.1667, 0.1151], ["N", 0.1667, 0.6667, 0.1293], ["N", 0.3333, 1.0, 0.1293], ["N", 0.1667, 0.1667, 0.1293], ["N", 0.3333, 0.5, 0.1293], ["N", 0.5, 0.8333, 0.1293], ["N", 0.5, 0.3333, 0.1293], ["N", 0.6667, 0.6667, 0.1293], ["N", 0.8333, 1.0, 0.1293], ["N", 0.6667, 0.1667, 0.1293], ["N", 0.8333, 0.5, 0.1293], ["N", 0.0, 0.8333, 0.1293], ["N", 1.0, 0.3333, 0.1293], ["Ga", 0.1667, 0.6667, 0.1727], ["Ga", 0.3333, 1.0, 0.1727], ["Ga", 0.1667, 0.1667, 0.1727], ["Ga", 0.3333, 0.5, 0.1727], ["Ga", 0.5, 0.8333, 0.1727], ["Ga", 0.5, 0.3333, 0.1727], ["Ga", 0.6667, 0.6667, 0.1727], ["Ga", 0.8333, 1.0, 0.1727], ["Ga", 0.6667, 0.1667, 0.1727], ["Ga", 0.8333, 0.5, 0.1727], ["Ga", 0.0, 0.8333, 0.1727], ["Ga", 1.0, 0.3333, 0.1727], ["N", 0.0, 0.5, 0.1869], ["N", 0.1667, 0.8333, 0.1869], ["N", 0.0, 0.0, 0.1869], ["N", 0.1667, 0.3333, 0.1869], ["N", 0.3333, 0.6667, 0.1869], ["N", 0.3333, 0.1667, 0.1869], ["N", 0.5, 0.5, 0.1869], ["N", 0.6667, 0.8333, 0.1869], ["N", 0.5, 0.0, 0.1869], ["N", 0.6667, 0.3333, 0.1869], ["N", 0.8333, 0.6667, 0.1869], ["N", 0.8333, 0.1667, 0.1869], ["Ga", 0.0, 0.5, 0.2303], ["Ga", 0.1667, 0.8333, 0.2303], ["Ga", 0.0, 0.0, 0.2303], ["Ga", 0.1667, 0.3333, 0.2303], ["Ga", 0.3333, 0.6667, 0.2303], ["Ga", 0.3333, 0.1667, 0.2303], ["Ga", 0.5, 0.5, 0.2303], ["Ga", 0.6667, 0.8333, 0.2303], ["Ga", 0.5, 0.0, 0.2303], ["Ga", 0.6667, 0.3333, 0.2303], ["Ga", 0.8333, 0.6667, 0.2303], ["Ga", 0.8333, 0.1667, 0.2303], ["N", 0.1667, 0.6667, 0.2444], ["N", 0.3333, 1.0, 0.2444], ["N", 0.1667, 0.1667, 0.2444], ["N", 0.3333, 0.5, 0.2444], ["N", 0.5, 0.8333, 0.2444], ["N", 0.5, 0.3333, 0.2444], ["N", 0.6667, 0.6667, 0.2444], ["N", 0.8333, 1.0, 0.2444], ["N", 0.6667, 0.1667, 0.2444], ["N", 0.8333, 0.5, 0.2444], ["N", 0.0, 0.8333, 0.2444], ["N", 1.0, 0.3333, 0.2444], ["H", 0.3333, 1.0, 0.2671], ["H", 0.1667, 0.1667, 0.2671], ["H", 0.3333, 0.5, 0.2671], ["H", 0.5, 0.8333, 0.2671], ["H", 0.6667, 0.6667, 0.2671], ["H", 0.6667, 0.1667, 0.2671], ["H", 0.8333, 0.5, 0.2671], ["H", 0.0, 0.8333, 0.2671], ["H", 1.0, 0.3333, 0.2671], ["N", 0.7739, 0.2263, 0.7643], ["Si", 0.5975, 0.5258, 0.8043], ["Hf", 0.6045, 0.7854, 0.8787], ["Hf", 0.6382, 0.1317, 0.7981], ["O", 0.856, 0.9752, 0.9127], ["O", 0.1138, 0.7491, 0.6617], ["O", 0.5795, 0.2556, 0.8157], ["O", 0.8024, 0.193, 0.8644], ["Si", 0.8938, 0.7028, 0.794], ["Hf", 0.9736, 0.6621, 0.9357], ["O", 0.5062, 0.9903, 0.6596], ["O", 0.0397, 0.6351, 0.8959], ["O", 0.7555, 0.7224, 0.8712], ["O", 0.1806, 0.1952, 0.7012], ["O", 0.328, 0.7474, 0.7938], ["Si", 0.1917, 0.2447, 0.8342], ["N", 0.9415, 0.4746, 0.955], ["O", 0.8611, 0.4571, 0.6993], ["Si", 0.503, 0.303, 0.8399], ["O", 0.1073, 0.3013, 0.7413], ["Hf", 0.3635, 0.8711, 0.9306], ["N", 0.5919, 0.6549, 0.915], ["Hf", 0.2835, 0.852, 0.8304], ["O", 0.5149, 0.7498, 0.8384], ["O", 0.4239, 0.0681, 0.9098], ["O", 0.2177, 0.4327, 0.6863], ["Si", 0.1043, 0.2922, 0.7044], ["O", 0.9728, 0.9755, 0.6629], ["O", 0.3463, 0.6005, 0.8901], ["O", 0.0148, 0.7112, 0.7088], ["O", 0.9003, 0.4605, 0.8444], ["O", 0.2611, 0.001, 0.6946], ["O", 0.9584, 0.7608, 0.7618], ["Si", 0.9548, 0.6072, 0.6783], ["O", 0.6013, 0.9234, 0.7765], ["Si", 0.8737, 0.1151, 0.8454], ["N", 0.4832, 0.5203, 0.666], ["Si", 0.3217, 0.0042, 0.7648], ["Hf", 0.3111, 0.3379, 0.7613], ["O", 0.2121, 0.3411, 0.9571], ["Hf", 0.9413, 0.8875, 0.8537], ["O", 0.2783, 0.8367, 0.8869], ["Si", 0.5859, 0.1597, 0.6714], ["N", 0.6652, 0.8689, 0.6661], ["O", 0.0223, 0.9466, 0.7215], ["O", 0.6884, 0.8309, 0.9621], ["Hf", 0.3662, 0.7203, 0.7489], ["N", 0.8615, 0.8207, 0.8118], ["Hf", 0.9578, 0.2546, 0.7771], ["N", 0.3634, 0.7052, 0.6652], ["N", 0.2495, 0.42, 0.842], ["O", 0.3482, 0.6638, 0.9543], ["Hf", 0.6352, 0.513, 0.8858], ["O", 0.4649, 0.3968, 0.7314], ["O", 0.5714, 0.6556, 0.7949], ["Hf", 0.7035, 0.0049, 0.9375], ["Hf", 0.5878, 0.5492, 0.7058], ["Hf", 0.5835, 0.1023, 0.8792], ["N", 0.5287, 0.9766, 0.9589], ["Hf", 0.3537, 0.5922, 0.8124], ["O", 0.001, 0.4943, 0.6593], ["Si", 0.6643, 0.6807, 0.9487], ["O", 0.0761, 0.4159, 0.8879], ["O", 0.4912, 0.0008, 0.8413], ["N", 0.5807, 0.4839, 0.8408], ["O", 0.7936, 0.0165, 0.7271], ["N", 0.0201, 0.8558, 0.9058], ["Hf", 0.6464, 0.0589, 0.7362], ["Hf", 0.6936, 0.8632, 0.8083], ["Si", 0.5145, 0.8546, 0.678], ["N", 0.5734, 0.9281, 0.902], ["O", 0.6138, 0.1727, 0.7056], ["Si", 0.0313, 0.5415, 0.8219], ["O", 0.4913, 0.2145, 0.6554], ["Si", 0.0015, 0.9837, 0.922], ["O", 0.8299, 0.617, 0.6611], ["O", 0.4912, 0.0785, 0.7643], ["N", 0.1915, 0.6209, 0.8411], ["Si", 0.2105, 0.511, 0.8668], ["O", 0.3275, 0.183, 0.9598], ["N", 0.7746, 0.7295, 0.7146], ["O", 0.2128, 0.6371, 0.7221], ["O", 0.8077, 0.6768, 0.9586], ["O", 0.1663, 0.2398, 0.7971], ["N", 0.1064, 0.8515, 0.8498], ["Si", 0.3707, 0.5665, 0.6822], ["O", 0.5262, 0.5459, 0.9639], ["Si", 0.796, 0.3141, 0.9491], ["N", 0.8247, 0.1071, 0.8094], ["Si", 0.1161, 0.8011, 0.8842], ["O", 0.7896, 0.5062, 0.9063], ["Hf", 0.2476, 0.8095, 0.7], ["O", 0.7632, 0.9435, 0.8528], ["N", 0.4718, 0.8769, 0.7129], ["Si", 0.1884, 0.1831, 0.9497], ["O", 0.2719, 0.9698, 0.7985], ["O", 0.8264, 0.1884, 0.9629], ["N", 0.9513, 0.2437, 0.6885], ["O", 0.2662, 0.1075, 0.7482], ["O", 0.0337, 0.432, 0.7981], ["Hf", 0.8941, 0.4094, 0.8855], ["Hf", 0.8321, 0.9253, 0.6942], ["O", 0.3255, 0.5291, 0.7689], ["Si", 0.8885, 0.347, 0.6798], ["N", 0.0301, 0.1205, 0.8502], ["Hf", 0.3594, 0.1954, 0.8926], ["N", 0.5641, 0.2835, 0.8746], ["O", 0.6592, 0.3084, 0.9627], ["O", 0.4553, 0.3908, 0.7916], ["O", 0.2643, 0.8644, 0.7449], ["N", 0.1711, 0.801, 0.9536], ["O", 0.7599, 0.2425, 0.9156], ["N", 0.0346, 0.0376, 0.9587], ["N", 0.7514, 0.2542, 0.6546], ["O", 0.7441, 0.5574, 0.7894], ["Hf", 0.3766, 0.5259, 0.9291], ["O", 0.4566, 0.6259, 0.7142], ["Si", 0.9324, 0.7747, 0.728], ["Si", 0.1865, 0.0631, 0.7146], ["O", 0.0093, 0.661, 0.8061], ["O", 0.4237, 0.3874, 0.9073], ["O", 0.1587, 0.1422, 0.9134], ["N", 0.3235, 0.2121, 0.8474]]}, "definitions": "The barrier for holes is the channel's valence edge less the insulator's, and that for electrons is the insulator's conduction edge less the channel's. By our own rule, the glass's valence edge passes over one filled level for every 20 anions, which in oxides usually puts it 0.2 to 0.7 eV under the highest, and with nitrogen can put it further. Its conduction edge passes over up to as many empty levels that are spread over fewer than ten atoms.", "run_times": ["r²SCAN and HSE06 on the channel's crystal (4 atoms): 11 s on 16 vCPUs (Intel Xeon).", "melt, quench and vibrations of the glass with PET-MAD, 6 runs (115 atoms): 854 to 1,051 s each on 4 vCPUs (Intel Xeon).", "r²SCAN relaxation of the glass in the DFT code, 6 runs (115 atoms): 236 to 653 s each on 16 vCPUs (AMD EPYC, Intel Xeon).", "levels of the glass in the DFT code, once with HSE06 and twice with dielectric-dependent PBE0, 6 runs (115 atoms): 371 to 862 s each on 16 vCPUs (AMD EPYC, Intel Xeon).", "melt and quench of the insulator on the channel with PET-MAD, 10 runs (291 atoms): 964 to 4,633 s each on 16 vCPUs (AMD EPYC, Intel Xeon).", "r²SCAN relaxation of the stack in the DFT code, 10 runs (381 atoms): 353 to 936 s each on 16 vCPUs (AMD EPYC, Intel Xeon)."]}